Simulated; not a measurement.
{"formula": "ScPS", "space_group": "Pnma", "property": "Bader charges", "method": {"name": "r²SCAN, with Bader's analysis of the density", "program": "our DFT code", "known_error": "In our tests on over 100 crystals, our DFT code's and VASP's mean charges of an element differed by 0.01 e in the median, and by about 0.3 e at most, in perchlorates, where our DFT code's match a calculation with all the electrons."}, "notes": ["A Bader charge is not an oxidation state: in a salt it's usually smaller, and in an alloy it also counts how the atoms share the space.", "Our own script averages the atoms' charges, and gives any maximum of the density on a bond between two like atoms of a non-metal or metalloid to those atoms.", "Electrons between the atoms, as in an electride, count as an atom's unless the density has a maximum there."], "caution": "The crystal's structure or ground state is in some doubt; see the notes after the results.", "structure": {"cell": {"a": 6.642, "b": 3.49, "c": 8.821}, "sites": [["Sc", "4c", 0.2142, 0.25, 0.1655], ["P", "4c", 0.0966, 0.25, 0.4617], ["S", "4c", 0.0808, 0.25, 0.846]], "relaxed_in": "r²SCAN", "starting_structure": "a calculated one from the Alexandria database"}, "values": {"mean_charges_e": {"Sc": 1.77, "P": -0.57, "S": -1.2}, "mean_basin_volumes_Å3": {"Sc": 10.1, "P": 18.5, "S": 22.5}}, "ground_state": {"method": "r²SCAN", "program": "our DFT code", "energy_above_hull_meV_per_atom": 83, "magnetic_order": "none"}, "notes_on_the_results": {"notes": ["The remaining notes are on the crystal's structure and ground state.", "Another structure of this formula, one built by analogy with a form of YPS, in space group Cmce, lies 52 meV per atom below the crystal.", "The ground state's bands, in r²SCAN, touch or overlap only slightly, and that functional can close a real gap."]}, "run_times": {"this_property": ["Our DFT code, r²SCAN single point with Bader charges (12 atoms, 400 k-points): 36 s on 4 vCPUs (Intel Xeon)."]}}